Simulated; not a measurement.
{"series": "Ti(N(CH3)2)2(C2H5)Cl* → Ti(N(CH3)2)2Cl* + C2H5*, on the clean faces of conductors", "what_changes": "the face", "about": "These values are gathered from the members' own records, and the series may have further members that aren't given here. A pair of members is compared in the methods that have both. The methods disagree on it if two put it in opposite orders, each by more than any stated margin, and it's otherwise too close to tell if one is within that margin. Signs are counted likewise. A percentage is null where the mean size is within the margin. Agreement between methods doesn't show that they're right.", "quantities": [{"quantity": "the reaction's energy, in eV", "methods_and_checks": ["Plane-wave PAW DFT. rev-vdW-DF2 made the structures and vibrations, from starts that learned potentials proposed, and r²SCAN+rVV10, optB88-vdW and RPBE are single points on those structures. optB88-vdW is close kin to rev-vdW-DF2, so their agreement shows little, and RPBE has no dispersion, so it binds large fragments too weakly. A star marks what is adsorbed. Each fragment is alone in its cell on a clean face, where a film that grows is crowded and rough. Energies are electronic, with no zero-point energy unless they say so. Against 9 binding energies of H, O and small molecules on Ru, Rh and Ir, derived from measurements, the mean absolute error was 0.33 eV (29% of the mean size) in rev-vdW-DF2, 0.49 (43%) in r²SCAN+rVV10, 0.33 (29%) in optB88-vdW and 0.29 (25%) in RPBE. In rev-vdW-DF2, all of them were too strong. RPBE's error is mostly that of NH₃ and two alkanes, which it binds too weakly or not at all. In rev-vdW-DF2, 7 differences between them of over 0.2 eV (0.61 on average) were 25% off, and 100% had the right sign. So rev-vdW-DF2 missed our pass mark (0.2 eV and 25%, with differences under 50% off and 85% right in sign). Trends between faces are barely tested. No measured case had a halogen, a precursor or a large ligand, or was on Mo or a compound. In all 26 whole reactions that were checked against tabulated enthalpies (of metal halides, carbonyls and RuO₄), all four methods put the way from the gaseous precursor to the film too far uphill, by a mean 1.6 to 1.9 eV a molecule (47% to 57% of the mean size). Their spread doesn't show this error, and how it's shared among the steps is unknown."], "members": [{"member": "Al₃Ti(110)", "rev-vdW-DF2": -0.2, "r²SCAN+rVV10": -0.11, "optB88-vdW": -0.25, "RPBE": -0.72}, {"member": "γ-TiAl(110)", "rev-vdW-DF2": -0.04, "r²SCAN+rVV10": 0.04, "optB88-vdW": -0.09, "RPBE": -0.56}], "agreement": {"margin": 0.05, "all methods but RPBE": {"on_each_member's_sign": {"agree": 1, "disagree": 0, "too_close_to_tell": 1}, "on_each_pair's_order": {"agree": 1, "disagree": 0}}, "all methods": {"on_each_member's_sign": {"agree": 1, "disagree": 0, "too_close_to_tell": 1}, "on_each_pair's_order": {"agree": 1, "disagree": 0}}, "r²SCAN+rVV10 against rev-vdW-DF2": {"on_each_member's_sign": {"agree": 1, "disagree": 0, "too_close_to_tell": 1}, "on_each_pair's_order": {"agree": 1, "disagree": 0}, "mean_difference": 0.085, "mean_absolute_difference_as_percent_of_the_mean_size": 70.8, "mean_absolute_difference_in_changes_between_members_as_percent_of_their_mean_size": 6.3}, "optB88-vdW against rev-vdW-DF2": {"on_each_member's_sign": {"agree": 1, "disagree": 0, "too_close_to_tell": 1}, "on_each_pair's_order": {"agree": 1, "disagree": 0}, "mean_difference": -0.05, "mean_absolute_difference_as_percent_of_the_mean_size": 41.7, "mean_absolute_difference_in_changes_between_members_as_percent_of_their_mean_size": 0.0}, "RPBE against rev-vdW-DF2": {"on_each_member's_sign": {"agree": 1, "disagree": 0, "too_close_to_tell": 1}, "on_each_pair's_order": {"agree": 1, "disagree": 0}, "mean_difference": -0.52, "mean_absolute_difference_as_percent_of_the_mean_size": 433.3, "mean_absolute_difference_in_changes_between_members_as_percent_of_their_mean_size": 0.0}}}, {"quantity": "the barrier, as the rise from the reactants to the highest of them, the top and the products, in eV", "methods_and_checks": ["Plane-wave PAW DFT. rev-vdW-DF2 made the structures and vibrations, from starts that learned potentials proposed, and r²SCAN+rVV10, optB88-vdW and RPBE are single points on those structures. optB88-vdW is close kin to rev-vdW-DF2, so their agreement shows little, and RPBE has no dispersion, so it binds large fragments too weakly. A star marks what is adsorbed. Each fragment is alone in its cell on a clean face, where a film that grows is crowded and rough. Energies are electronic, with no zero-point energy unless they say so. Against 15 barriers of small molecules on Ru, Rh, Ir and NiAl, derived from measurements (three are those of functionals that match molecular beams, one of them RPBE), the mean absolute error was 0.41 eV (46% of the mean size) in rev-vdW-DF2, 0.50 (55%) in r²SCAN+rVV10, 0.35 (39%) in optB88-vdW and 0.16 (18%) in RPBE. On average rev-vdW-DF2 put the 7 from the gas 0.56 eV (77%) too low, the 5 splittings on the surface 0.29 eV (31%) too low and the 3 recombinations 0.28 eV (22%) too high. In rev-vdW-DF2, 29 differences between them of over 0.2 eV (0.87 on average) were 58% off, and 86% had the right sign. So rev-vdW-DF2 missed our pass mark (0.2 eV and 25%, with differences under 50% off and 85% right in sign). RPBE met it. Trends between faces are barely tested. No measured case had a halogen, a precursor or a large ligand, or was on Mo or a silicide. In all 26 whole reactions that were checked against tabulated enthalpies (of metal halides, carbonyls and RuO₄), all four methods put the way from the gaseous precursor to the film too far uphill, by a mean 1.6 to 1.9 eV a molecule (47% to 57% of the mean size). Their spread doesn't show this error, and how it's shared among the steps is unknown."], "members": [{"member": "Al₃Ti(110)", "note": "The top has a moment in r²SCAN+rVV10 that differs from rev-vdW-DF2's by over 2 μB, so that energy may include the slab's own magnetism.", "r²SCAN+rVV10": 0.66, "optB88-vdW": 0.64, "RPBE": 0.4}, {"member": "γ-TiAl(110)", "note": "The top has a moment, but r²SCAN+rVV10 would make the whole slab a magnet. So that method ran without spin, and its energy includes rev-vdW-DF2's change with spin, of -0.00 eV. The top has a moment in RPBE that differs from rev-vdW-DF2's by over 2 μB, so that energy may include the slab's own magnetism.", "rev-vdW-DF2": 0.62, "r²SCAN+rVV10": 0.73, "optB88-vdW": 0.62, "RPBE": 0.4}]}]}